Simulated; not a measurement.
{"formula": "V2GeC", "space_group": "P6_3/mmc", "property": "the optical frequencies, with the atoms that move in each", "method": {"name": "lattice dynamics at Γ, starting from the crystal as relaxed in PBE0", "program": "our DFT code", "run_in": "PBE0", "as_run": ["Our DFT code calculated the vibrations at Γ from displacements in PBE0, for the relaxed crystal. No second code here has checked a metal's vibrations in a hybrid."], "in_general": "The harmonic frequencies at the zone centre of the primitive cell are calculated in the ground state's own method and magnetic order, for a metal or an insulator. They leave out the longitudinal shift, anharmonicity and the rest of the zone, so they can't show that a crystal is stable. Against 15 or more crystals' measurements, r²SCAN's and HSE06's highest frequency was typically 2 or 3% off, more if soft. Our DFT code gives the force constants, or VASP the forces on displaced atoms, from which our own scripts take them. The scripts impose the crystal's symmetry and the acoustic sum rule, and find the modes."}, "structure": {"cell": {"a": 2.985, "c": 11.86}, "sites": [["V", "4f", "1/3", "2/3", 0.5891], ["Ge", "2c", "1/3", "2/3", 0.25], ["C", "2a", 0, 0, 0]], "relaxed_in": "PBE0", "starting_structure": "a calculated one from the Materials Project"}, "values": {"lowest_optical_vibration_at_Γ_in_cm⁻¹": 128, "highest_vibration_at_Γ_without_the_longitudinal_shift_in_cm⁻¹": 684}, "notes_on_the_results": {"notes": ["Our DFT code calculated the vibrations at Γ from displacements in PBE0, for the relaxed crystal. No second code here has checked a metal's vibrations in a hybrid.", "Optical vibrations at Γ in cm⁻¹, each with the element that has the largest share of its kinetic energy: 128 (×2, 94% Ge), 138 (×2, 91% V), 178 (×2, 61% Ge), 185 (91% V), 208 (90% Ge), 264 (×2, 100% V), 287 (×2, 94% V), 294 (61% Ge), 312 (90% V), 370 (100% V), 672 (×2, 91% C), 672 (×2, 91% C), 683 (91% C), 684 (90% C).", "Each element's frequency in cm⁻¹, if one of its atoms moved in every primitive cell, all in step, with the other atoms held, as a root mean square over sites and directions: V 274, Ge 174 and C 645. That leaves out the forces between an atom and its own copies, the nearest 3.0 Å away, so an atom that moved alone could be far faster. The root mean square of all the frequencies at Γ, with the three acoustic ones as zero, is 386 cm⁻¹."]}, "run_times": {"this_calculation": ["Our DFT code, PBE0 finite-difference Γ-point phonons with their ground state (8 atoms, 1,445 k-points): 24 min on 32 vCPUs (AMD EPYC).", "Our DFT code, r²SCAN single point with band energies (8 atoms, 676 k-points, bands at 216 k-points): 8 s on 4 vCPUs (AMD EPYC).", "Together these used 13 vCPU-hours."]}}